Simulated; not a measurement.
{"formula": "CaIn6Ga", "space_group": "P4/mmm", "property": "orbital make-up of the electronic states", "method": {"name": "r²SCAN, with Löwdin's projections of the states", "program": "our DFT code", "known_error": "In our tests on 61 crystals, our DFT code and VASP agreed within 0.05 eV on a centre and 1 point on a share nine times in ten, but another choice of orbitals often changes a share by 10 to 60% of itself, and typically moves a centre by 0.1 eV, or by 0.3 for an early metal's d and 0.7 for a metal's p."}, "notes": ["Our DFT code projects the states on free atoms' orbitals, made orthogonal by Löwdin's method, and our own script averages over energy, so counts and shares are approximate.", "A shell's centre is the mean energy of the middle 80% of its filled states, over all its element's atoms, and its marks are the means around their 10% and 90% points. Its count includes its share of the bonds, so a formally empty shell has one too.", "Energies are from the Fermi level, and states are counted down to −17 eV. A shell may have gaps between its marks, so its centre is a mean and needn't be a level. Weight in a distant band can pull a mark far out, and the centre too.", "Densities of states are of both spins, and are converged to about 5%, except beside narrow peaks and in dips. Those at the Fermi level are averaged over about 0.1 eV, so beside a steep edge they take in its tail.", "The rest of the states lies in shells that aren't named, such as most elements' outer s, or in no orbital, as between the atoms. Most metals' empty p shells aren't projected on, so their neighbours' counts and shares take in part of that weight.", "The empty d shell of Ca is projected on for the shares, and not for the counts.", "The d shell of Ca is wide enough to take in part of the neighbours' states, so its weight at the Fermi level can be too high.", "These states are calculated without spin–orbit coupling, which would split In 5p."], "structure": {"cell": {"a": 6.864, "c": 4.294}, "sites": [["Ca", "1a", 0, 0, 0], ["In", "2f", 0, 0.5, 0], ["In", "4k", 0.2659, 0.2659, 0.5], ["Ga", "1c", 0.5, 0.5, 0]], "relaxed_in": "r²SCAN", "starting_structure": "a calculated one from the Alexandria database"}, "values": {"filled_shells": {"In 5s": {"electrons_per_atom": 1.3, "centre_eV": -4.73, "lower_mark_eV": -8.4, "upper_mark_eV": -1.2}, "In 5p": {"electrons_per_atom": 1.9, "centre_eV": -3.19, "lower_mark_eV": -7.6, "upper_mark_eV": -0.5}, "Ga 4s": {"electrons_per_atom": 1.4, "centre_eV": -4.96, "lower_mark_eV": -9.0, "upper_mark_eV": -1.2}, "Ga 4p": {"electrons_per_atom": 1.7, "centre_eV": -3.77, "lower_mark_eV": -8.0, "upper_mark_eV": -0.6}}, "states_at_the_fermi_level_per_eV_per_atom": 0.4, "mean_states_per_eV_per_atom_in_ranges_from_the_fermi_level": {"−1.5 to 0 eV": 0.47, "−0.3 to 0 eV": 0.44, "0 to 0.3 eV": 0.43, "0 to 1.5 eV": 0.47}, "shares_at_the_fermi_level_percent": {"In 5p": 55, "In 5s": 19, "Ca 3d": 13, "Ga 4p": 8, "Ga 4s": 3, "the rest": 3}, "states_at_the_fermi_level_per_eV_per_atom_of_its_element": {"Ca 3d": 0.4, "In 5s": 0.099, "In 5p": 0.29, "Ga 4s": 0.089, "Ga 4p": 0.24}}, "ground_state": {"method": "r²SCAN", "program": "our DFT code", "energy_above_hull_meV_per_atom": 80, "magnetic_order": "none"}, "notes_on_the_results": {"notes": ["Within 1.5 eV of the Fermi level the density of states, per eV and atom and averaged over about 0.1 eV, is highest (0.52) at +0.90 eV. Within 1.5 eV of the Fermi level it is lowest (0.40) at the Fermi level."]}, "run_times": {"this_property": ["Our DFT code, r²SCAN single point with density of states, 2 runs (8 atoms, 200 k-points, 1,500-point k-mesh for the density of states): 15 to 16 s each on 16 vCPUs (AMD EPYC).", "Of these, the runs added for the analysis of the shells (methods run: r²SCAN) used 4.0 vCPU-minutes.", "Of these, the runs added for the analysis of the Fermi level (methods run: r²SCAN) used 4.3 vCPU-minutes.", "A calculation may also rest on runs that weren't added for it."]}}